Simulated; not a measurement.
{"series": "Scattering at the faces of Cu (fcc), with about 8 F atoms on each nm², laid at random and annealed", "what_changes": "the face", "about": "These values are gathered from the members' own records, and the series may have further members that aren't given here. A pair of members is compared in the methods that have both. The methods disagree on it if two put it in opposite orders, each by more than any stated margin, and it's otherwise too close to tell if one is within that margin. Signs are counted likewise. A percentage is null where the mean size is within the margin. Agreement between methods doesn't show that they're right.", "quantities": [{"quantity": "drift_lost", "methods_and_checks": ["Plane-wave PAW DFT in the DFT code gave the probabilities with which the face reflects each Bloch state at the Fermi level of a half-infinite crystal into each other one. Boltzmann's equation then gave what that costs a current along the face, with the crystal's own band velocities and one mean free path for all states. Nothing is fitted. Structures were relaxed in r²SCAN (with rVV10 under a sheet), in cells about 1 nm wide, but for steps and ordered layers. A learned potential first relaxed any defects and roughness, and annealed or melted any cover that was laid at random, which may have ordered. All methods share those structures. Faces and their endings were chosen by their geometry, and not by their energies. drift_lost is 0 for a face that keeps every electron's velocity along it, and 1 for a diffuse one, and it passes 1 where electrons are turned back. One minus it is the specularity that gives a thick film the same resistivity under Fuchs' boundary condition on this crystal's own Fermi surface. That isn't the one that the free-electron formula would fit, nor the share that keeps its wavevector. The added resistivity times the thickness is for one such face on a film that is much thicker than the mean free path, and doesn't depend on that path. Both are means over the current's directions in the face, unless one is named. A point defect's cross-section is the rise in drift_lost over the flat bare face's, times the area for each defect. The atoms are frozen. Left out are roughness on scales beyond the cell, any conduction by surface states or by a covering layer itself, collisions while an electron lingers at the face, and a thin film's own quantised bands. This method missed its lab check. The main method differed from 14 measured rises in resistivity of thin single-crystal films, of 6 elemental metals, by a factor of 1.8 on average (all too low), with a guessed roughness or cover and the other face diffuse. In the one magnet it was over fourfold too low. It differed from 12 measured effects of covering or roughening a face by a factor of 2.0 on average, and on differences between one metal's covers did hardly better than predicting none. Nearly all of those measurements are from one laboratory. No compound has a firm check. Earlier calculations of scattering at faces missed too. For adsorbates in eight small cells, a cutoff of 570 eV, a thicker slab and a denser self-consistent mesh each moved drift_lost by at most 1.5%, four times the summed k-points by at most 3% (but one bare face's by 7%), and a deeper and finer relaxation by at most 6%. Cells 1.5 times as wide moved it by at most 3% for four rough faces and by +13% for an oxidised one, and raised four lone adsorbates' cross-sections by 0 to 23%. A smearing of 0.2 eV can itself change a face's reflections. Quantum wave packets, in tight-binding models fitted to DFT, were run on wide unrelaxed films 4 to 10 nm thick, with a lifetime of 15 fs. Their rise over the bulk's resistivity was the following multiple of this model's for the same finite film: 1.07 to 1.4 for rough Cu(111) and Cu(100), 1.4 to 1.6 for rough Rh(111), 1.6 to 2.4 for rough Mo(100), 0.8 to 0.9 for flat Cu(111), 1.2 to 1.3 for flat Rh(111), and 1.6 to 1.9 for flat Mo(100). On flat Cu(100) they gave a rise of 2 to 4%, where this model gives under 0.5%."], "members": [{"member": "Cu(111)", "r²SCAN": 0.572, "PBEsol": 0.567, "LAK": 0.575}, {"member": "Cu(100)", "note": "Its two samples' drift_lost differs by 0.10.", "r²SCAN": 0.375, "PBEsol": 0.366, "LAK": 0.382}, {"member": "Cu(110)", "r²SCAN": 0.365, "PBEsol": 0.359, "LAK": 0.375}], "agreement": {"margin": 0.02, "all methods": {"on_each_member's_sign": {"agree": 3, "disagree": 0}, "on_each_pair's_order": {"agree": 2, "disagree": 0, "too_close_to_tell": 1}}, "PBEsol against r²SCAN": {"on_each_member's_sign": {"agree": 3, "disagree": 0}, "on_each_pair's_order": {"agree": 2, "disagree": 0, "too_close_to_tell": 1}, "mean_difference": -0.00667, "mean_absolute_difference_as_percent_of_the_mean_size": 1.5, "mean_absolute_difference_in_changes_between_members_as_percent_of_their_mean_size": 1.9}, "LAK against r²SCAN": {"on_each_member's_sign": {"agree": 3, "disagree": 0}, "on_each_pair's_order": {"agree": 2, "disagree": 0, "too_close_to_tell": 1}, "mean_difference": 0.00667, "mean_absolute_difference_as_percent_of_the_mean_size": 1.5, "mean_absolute_difference_in_changes_between_members_as_percent_of_their_mean_size": 3.4}}}, {"quantity": "one face's added resistivity times the film's thickness, in µΩ cm nm", "methods_and_checks": ["Plane-wave PAW DFT in the DFT code gave the probabilities with which the face reflects each Bloch state at the Fermi level of a half-infinite crystal into each other one. Boltzmann's equation then gave what that costs a current along the face, with the crystal's own band velocities and one mean free path for all states. Nothing is fitted. Structures were relaxed in r²SCAN (with rVV10 under a sheet), in cells about 1 nm wide, but for steps and ordered layers. A learned potential first relaxed any defects and roughness, and annealed or melted any cover that was laid at random, which may have ordered. All methods share those structures. Faces and their endings were chosen by their geometry, and not by their energies. drift_lost is 0 for a face that keeps every electron's velocity along it, and 1 for a diffuse one, and it passes 1 where electrons are turned back. One minus it is the specularity that gives a thick film the same resistivity under Fuchs' boundary condition on this crystal's own Fermi surface. That isn't the one that the free-electron formula would fit, nor the share that keeps its wavevector. The added resistivity times the thickness is for one such face on a film that is much thicker than the mean free path, and doesn't depend on that path. Both are means over the current's directions in the face, unless one is named. A point defect's cross-section is the rise in drift_lost over the flat bare face's, times the area for each defect. The atoms are frozen. Left out are roughness on scales beyond the cell, any conduction by surface states or by a covering layer itself, collisions while an electron lingers at the face, and a thin film's own quantised bands. This method missed its lab check. The main method differed from 14 measured rises in resistivity of thin single-crystal films, of 6 elemental metals, by a factor of 1.8 on average (all too low), with a guessed roughness or cover and the other face diffuse. In the one magnet it was over fourfold too low. It differed from 12 measured effects of covering or roughening a face by a factor of 2.0 on average, and on differences between one metal's covers did hardly better than predicting none. Nearly all of those measurements are from one laboratory. No compound has a firm check. Earlier calculations of scattering at faces missed too. For adsorbates in eight small cells, a cutoff of 570 eV, a thicker slab and a denser self-consistent mesh each moved drift_lost by at most 1.5%, four times the summed k-points by at most 3% (but one bare face's by 7%), and a deeper and finer relaxation by at most 6%. Cells 1.5 times as wide moved it by at most 3% for four rough faces and by +13% for an oxidised one, and raised four lone adsorbates' cross-sections by 0 to 23%. A smearing of 0.2 eV can itself change a face's reflections. Quantum wave packets, in tight-binding models fitted to DFT, were run on wide unrelaxed films 4 to 10 nm thick, with a lifetime of 15 fs. Their rise over the bulk's resistivity was the following multiple of this model's for the same finite film: 1.07 to 1.4 for rough Cu(111) and Cu(100), 1.4 to 1.6 for rough Rh(111), 1.6 to 2.4 for rough Mo(100), 0.8 to 0.9 for flat Cu(111), 1.2 to 1.3 for flat Rh(111), and 1.6 to 1.9 for flat Mo(100). On flat Cu(100) they gave a rise of 2 to 4%, where this model gives under 0.5%."], "members": [{"member": "Cu(111)", "r²SCAN": 6.67, "PBEsol": 6.55, "LAK": 6.75}, {"member": "Cu(100)", "note": "Its two samples' drift_lost differs by 0.10.", "r²SCAN": 4.28, "PBEsol": 4.2, "LAK": 4.36}, {"member": "Cu(110)", "r²SCAN": 4.8, "PBEsol": 4.7, "LAK": 4.94}], "agreement": {"margin": 0.3, "all methods": {"on_each_member's_sign": {"agree": 3, "disagree": 0}, "on_each_pair's_order": {"agree": 3, "disagree": 0}}, "PBEsol against r²SCAN": {"on_each_member's_sign": {"agree": 3, "disagree": 0}, "on_each_pair's_order": {"agree": 3, "disagree": 0}, "mean_difference": -0.1, "mean_absolute_difference_as_percent_of_the_mean_size": 1.9, "mean_absolute_difference_in_changes_between_members_as_percent_of_their_mean_size": 1.7}, "LAK against r²SCAN": {"on_each_member's_sign": {"agree": 3, "disagree": 0}, "on_each_pair's_order": {"agree": 3, "disagree": 0}, "mean_difference": 0.1, "mean_absolute_difference_as_percent_of_the_mean_size": 1.9, "mean_absolute_difference_in_changes_between_members_as_percent_of_their_mean_size": 2.5}}}]}